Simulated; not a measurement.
{"series": "Loss of a proton from Pt(II) with 1 × L, at a net charge of +2", "what_changes": "the ligand L", "about": "These values are gathered from the members' own records, and the series may have further members that aren't given here. A pair of members is compared in the methods that have both. The methods disagree on it if two put it in opposite orders, each by more than any stated margin, and it's otherwise too close to tell if one is within that margin. Signs are counted likewise. A percentage is null where the mean size is within the margin. Agreement between methods doesn't show that they're right.", "quantities": [{"quantity": "pKa, with 12 outer waters", "methods_and_checks": ["Single points in def2-TZVPD and SMD water, with any CCSD(T) in a local approximation (DLPNO) and near its basis limit, on B3LYP-D4's structures and vibrations of the lowest forms that a learned potential proposed, at 25 °C. Any CCSD(T) has ωB97M-V's outer waters. All methods share their arrangements, which scatter by about 6 kJ/mol a solute, so small differences between members may be chance. Against 183 pKa values of complexes and oxoacids that were measured, or follow from measured constants, ωB97M-V's values with 12 outer waters were 1.6 powers of ten off on average (26% of their mean size), with a mean error of −0.3. The other methods' average misses were: PBE0-D3(BJ) 2.2, r²SCAN-D4 2.6, CCSD(T) 2.1 (on 81). Between like-charged cases that differ only in the ion or the ligand, the 1548 changes were off by 55% of their measured mean size, and 90% of the 1221 of a power of ten or more had the right sign. Within one oxidation state, the 563 changes were off by 80% of their measured mean size, and 85% of the 362 of a power of ten or more had the right sign. The check of ωB97M-V, whose marks were 2 powers of ten, 50% and 85%, was missed. "], "members": [{"member": "1,2,4-triazole", "note": "[Pt(C₂H₃N₃)(H₂O)₃]²⁺ ⇌ [Pt(C₂H₃N₃)(OH)(H₂O)₂]⁺ + H⁺.", "ωB97M-V": 2.6, "PBE0-D3(BJ)": 1.6, "r²SCAN-D4": 1.5, "CCSD(T)": 1.8}, {"member": "ammonia", "note": "[Pt(NH₃)(H₂O)₃]²⁺ ⇌ [Pt(NH₃)(OH)(H₂O)₂]⁺ + H⁺.", "ωB97M-V": 3.2, "PBE0-D3(BJ)": 2.3, "r²SCAN-D4": 1.0, "CCSD(T)": 2.4}, {"member": "benzotriazole", "note": "[Pt(C₆H₅N₃)(H₂O)₃]²⁺ ⇌ [Pt(C₆H₅N₃)(OH)(H₂O)₂]⁺ + H⁺.", "ωB97M-V": 5.1, "PBE0-D3(BJ)": 3.2, "r²SCAN-D4": 2.6, "CCSD(T)": 4.0}, {"member": "ethanolamine", "note": "[Pt(C₂H₇NO)(H₂O)₂]²⁺ ⇌ [Pt(C₂H₆NO)(H₂O)₂]⁺ + H⁺.", "ωB97M-V": 2.5, "PBE0-D3(BJ)": 1.7, "r²SCAN-D4": 1.6, "CCSD(T)": 1.6}, {"member": "ethylenediamine", "note": "[Pt(C₂H₈N₂)(H₂O)₂]²⁺ ⇌ [Pt(C₂H₈N₂)(OH)(H₂O)]⁺ + H⁺.", "ωB97M-V": 5.4, "PBE0-D3(BJ)": 4.0, "r²SCAN-D4": 3.2, "CCSD(T)": 4.9}, {"member": "hydroxylamine", "note": "[Pt(NH₂OH)(H₂O)₃]²⁺ ⇌ [Pt(NH₂OH)(OH)(H₂O)₂]⁺ + H⁺.", "ωB97M-V": 0.5, "PBE0-D3(BJ)": 0.3, "r²SCAN-D4": -0.8, "CCSD(T)": -0.4}, {"member": "imidazole", "note": "[Pt(C₃H₄N₂)(H₂O)₃]²⁺ ⇌ [Pt(C₃H₄N₂)(OH)(H₂O)₂]⁺ + H⁺.", "ωB97M-V": 0.8, "PBE0-D3(BJ)": -0.4, "r²SCAN-D4": -1.0, "CCSD(T)": -0.2}, {"member": "pyrazole", "note": "[Pt(C₃H₄N₂)(H₂O)₃]²⁺ ⇌ [Pt(C₃H₄N₂)(OH)(H₂O)₂]⁺ + H⁺.", "ωB97M-V": 4.7, "PBE0-D3(BJ)": 4.3, "r²SCAN-D4": 2.8, "CCSD(T)": 3.7}], "agreement": {"margin": 0.5, "all methods": {"on_each_member's_sign": {"agree": 6, "disagree": 1, "too_close_to_tell": 1}, "on_each_pair's_order": {"agree": 21, "disagree": 1, "too_close_to_tell": 6}}, "PBE0-D3(BJ) against ωB97M-V": {"on_each_member's_sign": {"agree": 6, "disagree": 0, "too_close_to_tell": 2}, "on_each_pair's_order": {"agree": 23, "disagree": 0, "too_close_to_tell": 5}, "mean_difference": -0.975, "mean_absolute_difference_as_percent_of_the_mean_size": 31.5, "mean_absolute_difference_in_changes_between_members_as_percent_of_their_mean_size": 28.9}, "r²SCAN-D4 against ωB97M-V": {"on_each_member's_sign": {"agree": 6, "disagree": 1, "too_close_to_tell": 1}, "on_each_pair's_order": {"agree": 21, "disagree": 1, "too_close_to_tell": 6}, "mean_difference": -1.74, "mean_absolute_difference_as_percent_of_the_mean_size": 56.0, "mean_absolute_difference_in_changes_between_members_as_percent_of_their_mean_size": 31.0}, "CCSD(T) against ωB97M-V": {"on_each_member's_sign": {"agree": 6, "disagree": 0, "too_close_to_tell": 2}, "on_each_pair's_order": {"agree": 24, "disagree": 0, "too_close_to_tell": 4}, "mean_difference": -0.875, "mean_absolute_difference_as_percent_of_the_mean_size": 28.2, "mean_absolute_difference_in_changes_between_members_as_percent_of_their_mean_size": 9.2}}}, {"quantity": "pKa, with no outer waters", "methods_and_checks": ["Single points in def2-TZVPD and SMD water, with any CCSD(T) in a local approximation (DLPNO) and near its basis limit, on B3LYP-D4's structures and vibrations of the lowest forms that a learned potential proposed, at 25 °C. Each species' form was chosen by ωB97M-V, allowing for outer waters, and so needn't be its lowest without them, or in another method. Against 184 pKa values of complexes and oxoacids that were measured, or follow from measured constants, ωB97M-V's values with no outer waters were 3.7 powers of ten off on average (61% of their mean size), with a mean error of −1.6. The other methods' average misses were: PBE0-D3(BJ) 3.7, r²SCAN-D4 3.6, LC-ωPBE-D3(BJ) 3.8, CCSD(T) 4.3 (on 98). Between like-charged cases that differ only in the ion or the ligand, the 1583 changes were off by 91% of their measured mean size, and 87% of the 1256 of a power of ten or more had the right sign. Within one oxidation state, the 564 changes were off by 118% of their measured mean size, and 85% of the 363 of a power of ten or more had the right sign. The check of ωB97M-V, whose marks were 2 powers of ten, 50% and 85%, was missed. "], "members": [{"member": "1,2,4-triazole", "note": "[Pt(C₂H₃N₃)(H₂O)₃]²⁺ ⇌ [Pt(C₂H₃N₃)(OH)(H₂O)₂]⁺ + H⁺.", "ωB97M-V": -2.0, "PBE0-D3(BJ)": 0.0, "r²SCAN-D4": -1.9, "LC-ωPBE-D3(BJ)": 0.9, "CCSD(T)": -1.2}, {"member": "ammonia", "note": "[Pt(NH₃)(H₂O)₃]²⁺ ⇌ [Pt(NH₃)(OH)(H₂O)₂]⁺ + H⁺.", "ωB97M-V": -1.6, "PBE0-D3(BJ)": 0.2, "r²SCAN-D4": -1.7, "LC-ωPBE-D3(BJ)": 1.4, "CCSD(T)": -0.7}, {"member": "benzotriazole", "note": "[Pt(C₆H₅N₃)(H₂O)₃]²⁺ ⇌ [Pt(C₆H₅N₃)(OH)(H₂O)₂]⁺ + H⁺.", "ωB97M-V": -2.7, "PBE0-D3(BJ)": -0.8, "r²SCAN-D4": -3.0, "LC-ωPBE-D3(BJ)": 0.3, "CCSD(T)": -2.2}, {"member": "ethanolamine", "note": "[Pt(C₂H₇NO)(H₂O)₂]²⁺ ⇌ [Pt(C₂H₆NO)(H₂O)₂]⁺ + H⁺.", "ωB97M-V": -1.6, "PBE0-D3(BJ)": 0.0, "r²SCAN-D4": -2.0, "LC-ωPBE-D3(BJ)": 1.4, "CCSD(T)": -0.9}, {"member": "ethylenediamine", "note": "[Pt(C₂H₈N₂)(H₂O)₂]²⁺ ⇌ [Pt(C₂H₈N₂)(OH)(H₂O)]⁺ + H⁺.", "ωB97M-V": 1.8, "PBE0-D3(BJ)": 3.9, "r²SCAN-D4": 2.3, "LC-ωPBE-D3(BJ)": 4.5, "CCSD(T)": 2.9}, {"member": "hydroxylamine", "note": "[Pt(NH₂OH)(H₂O)₃]²⁺ ⇌ [Pt(NH₂OH)(OH)(H₂O)₂]⁺ + H⁺.", "ωB97M-V": -3.7, "PBE0-D3(BJ)": -2.0, "r²SCAN-D4": -3.4, "LC-ωPBE-D3(BJ)": -1.0, "CCSD(T)": -2.9}, {"member": "imidazole", "note": "[Pt(C₃H₄N₂)(H₂O)₃]²⁺ ⇌ [Pt(C₃H₄N₂)(OH)(H₂O)₂]⁺ + H⁺.", "ωB97M-V": -1.9, "PBE0-D3(BJ)": -0.1, "r²SCAN-D4": -2.2, "LC-ωPBE-D3(BJ)": 1.0, "CCSD(T)": -1.2}, {"member": "pyrazole", "note": "[Pt(C₃H₄N₂)(H₂O)₃]²⁺ ⇌ [Pt(C₃H₄N₂)(OH)(H₂O)₂]⁺ + H⁺.", "ωB97M-V": -2.7, "PBE0-D3(BJ)": -1.0, "r²SCAN-D4": -2.9, "LC-ωPBE-D3(BJ)": 0.4, "CCSD(T)": -2.1}], "agreement": {"margin": 0.5, "all methods": {"on_each_member's_sign": {"agree": 2, "disagree": 4, "too_close_to_tell": 2}, "on_each_pair's_order": {"agree": 18, "disagree": 0, "too_close_to_tell": 10}}, "PBE0-D3(BJ) against ωB97M-V": {"on_each_member's_sign": {"agree": 4, "disagree": 0, "too_close_to_tell": 4}, "on_each_pair's_order": {"agree": 21, "disagree": 0, "too_close_to_tell": 7}, "mean_difference": 1.82, "mean_absolute_difference_as_percent_of_the_mean_size": 81.1, "mean_absolute_difference_in_changes_between_members_as_percent_of_their_mean_size": 11.8}, "r²SCAN-D4 against ωB97M-V": {"on_each_member's_sign": {"agree": 8, "disagree": 0}, "on_each_pair's_order": {"agree": 19, "disagree": 0, "too_close_to_tell": 9}, "mean_difference": -0.05, "mean_absolute_difference_as_percent_of_the_mean_size": 12.2, "mean_absolute_difference_in_changes_between_members_as_percent_of_their_mean_size": 22.4}, "LC-ωPBE-D3(BJ) against ωB97M-V": {"on_each_member's_sign": {"agree": 2, "disagree": 4, "too_close_to_tell": 2}, "on_each_pair's_order": {"agree": 20, "disagree": 0, "too_close_to_tell": 8}, "mean_difference": 2.91, "mean_absolute_difference_as_percent_of_the_mean_size": 129.4, "mean_absolute_difference_in_changes_between_members_as_percent_of_their_mean_size": 9.9}, "CCSD(T) against ωB97M-V": {"on_each_member's_sign": {"agree": 8, "disagree": 0}, "on_each_pair's_order": {"agree": 21, "disagree": 0, "too_close_to_tell": 7}, "mean_difference": 0.763, "mean_absolute_difference_as_percent_of_the_mean_size": 33.9, "mean_absolute_difference_in_changes_between_members_as_percent_of_their_mean_size": 12.9}}}]}